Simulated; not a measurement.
{"formula": "SnTe2", "space_group": "I-42d", "property": "Mössbauer parameters", "of": {"nucleus": "119Sn"}, "method": {"name": "r²SCAN+rVV10", "program": "dft", "known_error": "In our tests its isomer shifts missed 27 measured ones by 0.12 mm/s on average, and its splittings were typically a quarter off, and too large for tin(II)."}, "notes": ["The parameters are for atoms at rest. Velocities are for the γ ray of 23.87 keV. The splitting has the sign of eQVzz, for the excited level's tabulated quadrupole moment Q of −132 mb (Stone, IAEA, INDC(NDS)-0833, 2021).", "The isomer shift is against CaSnO₃ or SnO₂, from the density at the nucleus by a straight line that is fitted to the measured shifts of 27 sites. How well it ranks similar crystals hasn't been tested.", "Spin–orbit coupling is left out, which can move the gradients at and beside Sn and Te. In our tests it moved some heavy elements' by next to nothing, and Bi's in Bi₂Se₃ by over half.", "The remaining notes are on the crystal's structure and ground state.", "Without spin–orbit coupling, a narrow gap in r²SCAN+rVV10 of a compound of Sb, Te, Hg or Tl can be too wide as well as too narrow.", "With spin–orbit coupling a gap in r²SCAN+rVV10 is usually too narrow, so it needn't be nearer the real one than the gap without."], "structure": {"cell": {"a": 6.184, "c": 11.783}, "sites": [["Sn", "4a", 0, 0, 0], ["Te", "8d", 0.2852, 0.25, 0.125]], "relaxed_in": "r²SCAN+rVV10", "starting_structure": "a calculated one from the Open Quantum Materials Database"}, "values": {"sites": {"Sn": {"isomer_shift_mm_per_s": 1.84, "quadrupole_splitting_mm_per_s": -0.11, "Vzz_1e21_V_per_m2": 1.33, "asymmetry": 0, "Vzz_axis": "along c"}}}, "ground_state": {"method": "r²SCAN+rVV10", "program": "dft", "energy_above_hull_meV_per_atom": 64, "magnetic_order": "none"}, "notes_on_the_results": {"notes": ["By Löwdin's projections, Sn's valence shell holds 1.38 s and 2.29 p electrons, of which the p orbital along the axis of Vzz holds 0.76 electrons, and the two across it 0.76 each on average. These counts move charge from anions to cations, so they compare only between sites with like neighbours, and to about 0.03 electron. In our tests an imbalance of under 0.2 electron followed the gradient poorly. In a few test crystals an s electron was worth about +3.6 mm/s of shift, and a p electron −0.4.", "The remaining notes are on the crystal's structure and ground state.", "Another structure of this formula, one built by analogy with a form of SnS₂, in space group P6_3mc, lies 21 meV per atom below the crystal."]}, "run_times": {"this_property": ["r²SCAN+rVV10 single point with electric field gradients (6 atoms, 200 k-points): 16 s on 4 vCPUs (AMD EPYC).", "r²SCAN+rVV10 single point (6 atoms, 200 k-points): 31 s on 4 vCPUs (Intel Xeon).", "Together these used 3.1 vCPU-minutes."]}}